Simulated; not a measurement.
{"material": "amorphous SiO₂/largely crystalline HfO₂ with an oxide layer of 75% Pm and 25% Ce", "family": "dipole layers between amorphous silica and largely crystalline hafnia", "design": {"dopant": "Ce", "codopant": "Pm", "share": 75}, "added_cations_1e14_per_cm2": {"Ce": 1.81, "Pm": 5.44}, "method": "Learned potentials made this structure. NEP89 quenched the two films, and PET-MAD relaxed them, and then, with every mass set to 25 u, melted the middle of the stack at 5000 K, held it at 3200 K for 4.5 ps, cooled it to 1400 K in 9 ps and then to 100 K, and relaxed it. r²SCAN in our DFT code at 500 eV (PAW, Γ point, dipole correction) then relaxed it for up to 12 steps, towards 0.12 eV/Å. Atoms tagged 0 stayed where the potentials put them, and those tagged 2 moved as one body. The undoped stacks' and crystalline oxides' values were calculated beforehand in our DFT code, with the same PAW files. A threshold shift is the vacuum step of a blank, which is the same stack with a layer of HfO₂, less this stack's. The learned potential is poor for open 4f shells, so it melted La in place of Pm, and only the DFT relaxation tells the two apart. There Pm is trivalent, with its 4f electrons held in the core, so their levels are left out of the gap.", "check_against_measurements": "This method missed its check: for six elements, differences between mean shifts were 0.32 V off, where 0.25 was allowed and predicting no change gives 0.44. That supports a large change's direction, and not its size. The other quantities are unchecked. No measured shift was compared for Ce. No measured shift was compared for Pm.", "limits": "There is no silicon channel, gate metal or fixed charge, and the layer was put at the interface by hand. The potentials have no explicit long-range electrostatics. PET-MAD's energies favour large dipoles more than r²SCAN's do, so it probably exaggerates differences between layers. The slab's free faces can set its gap. The melt's height is fixed by an assumed volume for each oxide, which the added thickness mostly repeats.", "note": "This is one small glass. Its step scatters from glass to glass by 0.6 to 1.2 V, depending on the layer, so only the mean of many is a prediction. A state's shares are as our DFT code divides it among the atoms, and another division would give other shares.", "caution": "Some of these results are doubtful; see the notes after them.", "zero_of_the_shifts": "The blank only adds HfO₂ to HfO₂, which should shift nothing, yet its vacuum step lies 0.26 ± 0.05 V from that of the stack with no layer, for an unknown cause. So the zero of these shifts is unsure by about that much, and those from the blank were mostly more negative than the measured ones.", "threshold_shift_of_all_cells_V": {"mean": -0.546, "standard_error": 0.064, "cells": 127, "mean_from_the_stack_with_no_layer": -0.279}, "r2SCAN": {"vacuum_step_hafnia_less_silica_eV": -0.077, "slab_gap_eV": 0.704, "highest_filled_state_shares": {"O": 0.93, "Si": 0.0, "Hf": 0.05, "Ce": 0.01, "Pm": 0.0}, "lowest_empty_state_shares": {"O": 0.04, "Si": 0.0, "Hf": 0.0, "Ce": 0.96, "Pm": 0.0}, "threshold_shift_V": -1.384, "largest_force_left_eV_per_angstrom": 0.094, "dopants": {"Ce": {"effective_coordination_number": 3.69, "oxygen_bond_angstrom": 2.132, "share_of_its_oxygens_on_Si": 0.44, "share_of_its_oxygens_on_Hf": 0.33}, "Pm": {"effective_coordination_number": 5.12, "oxygen_bond_angstrom": 2.364, "share_of_its_oxygens_on_Si": 0.4, "share_of_its_oxygens_on_Hf": 0.48}}, "Si_O_Si_bridges": 42, "oxygens_on_one_Si": 11, "O_O_bonds": 0}, "structure_from_the_learned_potentials": {"cell_angstrom": [10.5, 10.5, 29.0], "elements": "O Si O O O O O O O O O O O Si Si Si O O Si Si O O O O Si Si O Si Si O Si O Si O O O O Si O Si Si O O O Si O O O O O Si O O O O O O O Si O Si O Si O O Si Si Si Si O O O Hf O O Hf Hf O O O O O O O O O O O O Hf O O O Hf O Hf O O O O O O Hf O Hf O O Hf Hf Hf O O Hf O O O Hf Hf O O O O Hf O Hf Hf O Hf O Hf O Hf O O Hf Hf O O O Hf O O O Hf O O O O O O Ce O Pm Pm O O O Pm O O Pm Ce Pm Pm O", "tags": "011001110001000011001101111100011001001110000010100101100001111000110011111211222221112122211112112122211122112122221122112121221122211222111212111111111111111111111", "positions_angstrom": [[9.02, 7.674, 5.929], [8.543, 7.38, 11.897], [2.515, 4.707, 9.13], [6.569, 7.898, 8.539], [5.704, 0.952, 7.581], [1.369, 8.439, 12.041], [7.59, 6.134, 12.169], [2.785, 1.855, 9.291], [7.184, 9.766, 5.992], [5.627, 4.313, 5.363], [6.888, 3.154, 7.248], [1.351, 3.231, 10.914], [9.786, 10.264, 5.889], [10.114, 6.482, 6.267], [3.222, 9.884, 6.209], [6.782, 3.162, 5.62], [9.899, 6.948, 12.676], [1.931, 6.402, 13.516], [4.653, 4.762, 6.629], [9.652, 3.538, 5.904], [5.593, 5.615, 10.095], [1.11, 0.669, 12.326], [3.261, 10.345, 7.761], [5.899, 2.873, 9.607], [6.582, 5.208, 13.059], [2.395, 6.262, 9.662], [1.874, 9.951, 10.054], [0.968, 6.908, 12.361], [9.175, 4.836, 8.526], [6.327, 1.685, 5.129], [5.993, 0.391, 6.057], [8.177, 8.807, 12.549], [6.334, 0.056, 14.309], [0.166, 2.249, 5.762], [3.303, 5.57, 6.204], [3.321, 6.967, 10.711], [5.41, 5.811, 7.595], [2.508, 6.942, 6.621], [6.265, 10.465, 12.62], [5.46, 4.085, 10.613], [7.85, 8.716, 9.281], [2.224, 7.022, 8.214], [3.272, 8.268, 6.129], [9.987, 6.098, 7.859], [8.67, 9.215, 6.42], [1.891, 0.118, 5.588], [8.632, 7.647, 10.273], [4.352, 3.371, 7.465], [7.409, 9.916, 10.276], [10.084, 5.055, 5.457], [0.534, 0.724, 6.292], [9.698, 4.36, 9.951], [1.067, 7.062, 5.91], [3.414, 9.99, 12.235], [6.16, 3.936, 12.05], [8.748, 9.251, 8.041], [8.274, 3.358, 5.048], [9.363, 3.619, 7.487], [5.638, 2.512, 8.054], [3.914, 3.58, 10.945], [7.726, 10.27, 11.873], [7.102, 4.533, 14.401], [0.19, 4.325, 11.204], [4.597, 10.316, 5.489], [0.81, 0.624, 7.921], [6.348, 6.304, 8.795], [2.625, 3.313, 9.956], [1.865, 9.953, 11.685], [2.168, 0.381, 8.811], [7.698, 5.417, 8.79], [8.726, 0.938, 12.19], [1.023, 5.919, 10.932], [0.378, 7.637, 18.457], [5.282, 6.473, 17.927], [9.188, 3.839, 18.298], [2.023, 0.729, 23.519], [1.982, 10.236, 19.87], [2.086, 6.35, 18.194], [3.772, 7.128, 23.951], [3.772, 9.935, 23.892], [7.271, 9.937, 23.9], [7.274, 1.878, 23.95], [3.773, 4.685, 23.897], [5.614, 1.243, 18.39], [0.242, 0.854, 20.122], [3.758, 0.776, 20.01], [9.013, 4.732, 21.943], [0.312, 8.798, 20.278], [9.022, 7.453, 22.136], [9.022, 0.731, 23.522], [5.521, 9.98, 21.938], [7.354, 0.859, 20.06], [3.744, 8.785, 20.243], [8.978, 10.132, 19.782], [10.417, 6.87, 16.614], [2.023, 5.98, 23.524], [3.812, 6.106, 20.006], [5.319, 6.153, 13.31], [9.012, 9.98, 21.938], [0.604, 0.002, 15.348], [7.271, 4.688, 23.905], [5.522, 4.732, 21.943], [5.524, 0.73, 23.523], [0.327, 3.568, 20.32], [5.609, 5.168, 19.656], [7.279, 8.908, 20.288], [3.773, 1.876, 23.949], [0.274, 3.316, 22.424], [3.773, 2.286, 18.645], [2.056, 4.947, 19.801], [2.021, 4.727, 21.941], [3.632, 3.57, 20.281], [3.775, 8.565, 22.421], [2.024, 2.201, 22.132], [5.523, 7.453, 22.138], [2.02, 9.976, 21.936], [3.682, 7.597, 18.551], [8.95, 4.981, 19.918], [0.271, 9.935, 23.889], [0.274, 7.128, 23.949], [7.408, 6.059, 19.483], [9.369, 8.983, 18.093], [0.274, 8.565, 22.42], [0.051, 3.829, 15.518], [7.273, 3.321, 22.427], [0.252, 2.327, 18.708], [7.274, 7.129, 23.952], [3.774, 3.316, 22.423], [1.936, 3.67, 18.232], [7.32, 2.341, 18.58], [0.275, 1.876, 23.949], [9.022, 5.982, 23.527], [5.525, 2.203, 22.138], [7.257, 3.594, 20.24], [5.682, 7.915, 16.472], [5.524, 5.981, 23.528], [9.023, 2.204, 22.136], [0.272, 4.686, 23.895], [7.509, 7.356, 15.916], [5.65, 10.181, 19.797], [5.293, 9.094, 18.052], [2.023, 7.45, 22.134], [2.82, 2.263, 13.94], [7.272, 8.57, 22.424], [3.743, 1.992, 16.631], [9.059, 1.236, 18.257], [7.302, 2.983, 16.618], [5.471, 1.44, 14.437], [5.422, 9.303, 14.845], [5.35, 3.745, 18.278], [5.337, 3.332, 15.843], [0.12, 6.103, 19.746], [10.265, 1.867, 13.764], [2.637, 10.439, 16.224], [3.639, 7.875, 16.277], [4.021, 4.78, 15.541], [1.988, 8.966, 18.211], [1.842, 5.24, 15.943], [1.904, 1.107, 18.245], [7.81, 0.096, 14.913], [3.926, 7.722, 12.988], [4.033, 1.656, 12.683], [9.263, 8.975, 15.736], [8.695, 4.961, 16.108], [10.126, 4.063, 12.626]]}, "structure_after_r2SCAN": {"cell_angstrom": [10.5, 10.5, 29.0], "elements": "O Si O O O O O O O O O O O Si Si Si O O Si Si O O O O Si Si O Si Si O Si O Si O O O O Si O Si Si O O O Si O O O O O Si O O O O O O O Si O Si O Si O O Si Si Si Si O O O Hf O O Hf Hf O O O O O O O O O O O O Hf O O O Hf O Hf O O O O O O Hf O Hf O O Hf Hf Hf O O Hf O O O Hf Hf O O O O Hf O Hf Hf O Hf O Hf O Hf O O Hf Hf O O O Hf O O O Hf O O O O O O Ce O Pm Pm O O O Pm O O Pm Ce Pm Pm O", "tags": "011001110001000011001101111100011001001110000010100101100001111000110011111211222221112122211112112122211122112122221122112121221122211222111212111111111111111111111", "positions_angstrom": [[9.02, 7.674, 5.929], [8.438, 7.432, 11.857], [2.399, 4.724, 9.115], [6.569, 7.898, 8.539], [5.704, 0.952, 7.581], [1.133, 8.465, 12.038], [7.484, 6.172, 11.976], [2.708, 1.855, 9.342], [7.184, 9.766, 5.992], [5.627, 4.313, 5.363], [6.888, 3.154, 7.248], [1.348, 3.289, 10.994], [9.786, 10.264, 5.889], [10.114, 6.482, 6.267], [3.222, 9.884, 6.209], [6.782, 3.162, 5.62], [9.733, 6.97, 12.71], [1.689, 6.356, 13.512], [4.653, 4.762, 6.629], [9.652, 3.538, 5.904], [5.518, 5.608, 10.041], [1.225, 0.756, 12.082], [3.261, 10.345, 7.761], [5.872, 2.878, 9.608], [6.442, 5.388, 12.95], [2.322, 6.283, 9.677], [1.921, 9.84, 9.98], [0.79, 6.907, 12.338], [9.175, 4.836, 8.526], [6.327, 1.685, 5.129], [5.993, 0.391, 6.057], [8.04, 8.843, 12.532], [5.994, 0.085, 14.028], [0.166, 2.249, 5.762], [3.303, 5.57, 6.204], [3.143, 6.964, 10.806], [5.41, 5.811, 7.595], [2.508, 6.942, 6.621], [6.236, 10.661, 12.397], [5.396, 4.092, 10.6], [7.841, 8.739, 9.27], [2.224, 7.022, 8.214], [3.272, 8.268, 6.129], [9.987, 6.098, 7.859], [8.67, 9.215, 6.42], [1.891, 0.118, 5.588], [8.658, 7.706, 10.254], [4.352, 3.371, 7.465], [7.448, 9.982, 10.215], [10.084, 5.055, 5.457], [0.534, 0.724, 6.292], [9.687, 4.269, 9.916], [1.067, 7.062, 5.91], [3.293, 9.89, 12.309], [6.028, 4.04, 12.061], [8.748, 9.251, 8.041], [8.274, 3.358, 5.048], [9.363, 3.619, 7.487], [5.638, 2.512, 8.054], [3.85, 3.584, 10.905], [7.717, 10.333, 11.816], [6.968, 4.721, 14.288], [0.116, 4.339, 11.21], [4.597, 10.316, 5.489], [0.81, 0.624, 7.921], [6.348, 6.304, 8.795], [2.552, 3.349, 9.942], [1.82, 9.856, 11.602], [2.168, 0.381, 8.811], [7.698, 5.417, 8.79], [8.827, 0.872, 12.206], [0.843, 5.934, 10.918], [0.166, 7.715, 17.982], [5.028, 6.502, 17.474], [8.913, 3.949, 17.92], [1.791, 0.822, 23.084], [1.732, 10.316, 19.442], [1.877, 6.421, 17.756], [3.54, 7.221, 23.516], [3.54, 10.028, 23.456], [7.039, 10.03, 23.464], [7.042, 1.971, 23.514], [3.54, 4.778, 23.462], [5.396, 1.314, 17.998], [0.01, 0.958, 19.682], [3.512, 0.85, 19.592], [8.78, 4.825, 21.508], [0.093, 8.884, 19.817], [8.789, 7.546, 21.7], [8.79, 0.824, 23.086], [5.289, 10.073, 21.503], [7.141, 0.943, 19.657], [3.517, 8.863, 19.811], [8.762, 10.223, 19.336], [10.165, 6.835, 16.213], [1.791, 6.072, 23.088], [3.579, 6.206, 19.595], [5.276, 6.419, 13.236], [8.779, 10.073, 21.502], [0.357, 0.021, 15.016], [7.038, 4.78, 23.47], [5.289, 4.824, 21.507], [5.292, 0.823, 23.088], [0.105, 3.67, 19.874], [5.357, 5.22, 19.266], [7.054, 8.996, 19.826], [3.54, 1.969, 23.514], [0.041, 3.409, 21.988], [3.555, 2.354, 18.249], [1.818, 5.039, 19.388], [1.788, 4.82, 21.506], [3.421, 3.683, 19.853], [3.542, 8.658, 21.985], [1.791, 2.294, 21.697], [5.29, 7.546, 21.703], [1.788, 10.069, 21.501], [3.472, 7.663, 18.143], [8.694, 5.117, 19.517], [0.038, 10.028, 23.454], [0.041, 7.221, 23.514], [7.131, 6.161, 19.094], [9.182, 9.084, 17.617], [0.041, 8.658, 21.984], [-0.147, 3.675, 15.431], [7.04, 3.414, 21.991], [0.008, 2.434, 18.251], [7.042, 7.222, 23.517], [3.541, 3.409, 21.988], [1.732, 3.771, 17.809], [7.098, 2.416, 18.2], [0.042, 1.969, 23.513], [8.789, 6.075, 23.091], [5.293, 2.296, 21.702], [7.011, 3.699, 19.83], [5.525, 7.931, 16.084], [5.291, 6.074, 23.092], [8.79, 2.297, 21.7], [0.039, 4.779, 23.459], [7.354, 7.409, 15.62], [5.425, 10.25, 19.37], [5.027, 9.147, 17.606], [1.79, 7.543, 21.699], [2.141, 2.3, 13.97], [7.04, 8.663, 21.988], [3.527, 2.03, 16.272], [8.832, 1.328, 17.839], [7.111, 3.04, 16.247], [4.935, 1.358, 14.129], [5.155, 9.249, 14.43], [5.126, 3.807, 17.86], [5.17, 3.39, 15.493], [-0.122, 6.206, 19.286], [10.26, 1.926, 13.718], [2.375, 10.542, 15.931], [3.434, 7.86, 15.712], [3.716, 4.683, 15.028], [1.805, 9.042, 17.745], [1.617, 5.142, 15.712], [1.658, 1.188, 17.824], [7.354, 0.097, 14.872], [3.611, 7.724, 13.31], [3.334, 1.701, 12.63], [8.96, 9.042, 15.345], [8.564, 5.007, 15.839], [10.017, 4.079, 12.614]]}, "notes_on_the_results": {"known_limit": "Where our DFT code holds a lanthanide's 4f shell in the core, it uses pslibrary's PAW files with an added f projector. That projector was set by agreement with VASP, so a repeat in VASP isn't wholly independent. "}, "run_times": ["melt and quench of 2 cells with the learned potential PET-MAD, 64 runs (165 atoms): 2,588 to 6,067 s each on 4 vCPUs (AMD EPYC, Intel Xeon).", "r²SCAN relaxation in our DFT code, 128 runs (165 atoms): 529 to 2,604 s each on 16 vCPUs (AMD EPYC, Intel Xeon).", "HSE06 single point in our DFT code, 4 runs (165 atoms): 817 to 1,322 s each on 16 vCPUs (AMD EPYC, Intel Xeon)."]}